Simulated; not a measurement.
{"step": "acac* + CH3CH2OH* → Hacac* + CH3CH2O*", "abbreviations": {"Hacac": "acetylacetone (enol), C5H8O2", "acac": "acetylacetonate, C5H7O2"}, "face": "Ir(111)", "about": "Part of a network of reactions for the thermal atomic layer deposition of Ir on itself. The slab was cut from the crystal at rev-vdW-DF2's lattice (a = 3.859 Å), and is 11.1 Å thick, with its lowest 67% of atoms held. In rev-vdW-DF2's tests of this slab with Cl, CO and an adatom, a finer k-mesh than the energies' moved an energy of adsorption by up to 0.02 eV (1.0%), a wider cell (where the site was the same) by 0.05 eV (2.3%), and more held layers by 0.06 eV (2.9%), where the percentages are of those energies' mean size.", "method": "Plane-wave PAW DFT in our DFT code. rev-vdW-DF2 made the structures and vibrations, from starts that learned potentials proposed, and r²SCAN+rVV10, optB88-vdW and RPBE are single points on those structures. optB88-vdW is close kin to rev-vdW-DF2, so their agreement shows little, and RPBE has no dispersion, so it binds large fragments too weakly. A star marks what is adsorbed. Each fragment is alone in its cell on a clean face, where a film that grows is crowded and rough. Energies are electronic, with no zero-point energy unless they say so. The slab is Ir150, with its lowest 100 atoms held, in a cell of 1.61 nm² by 30 Å, with a dipole correction. Its k-mesh is 2×2 shifted for structures and 3×3 shifted for energies, which are extrapolated from a Gaussian smearing of 0.2 eV. Each energy had a search for lower electronic states. rev-vdW-DF2's also tested for a magnet, and the other methods have spin only where it found one. Wavenumbers are with the slab held still, so by the reduced mass the stretch of a bond to one of its atoms is too low, by up to about half where that atom is much the lighter. Reactants and products are each at their lowest found, and apart, from runs that aren't among those timed here. Atoms count as bonded within 1.22 times the sum of their covalent radii plus 0.1 Å, and hollows of different stacking aren't told apart.", "search": "The learned potential PET-MAD began 18 scans and 40 guesses with the bonds half made, and refined the lowest, which it also tried at 24 other places. Another learned potential climbed from 32 copies of the lowest tops. DFT tried 2 of the lowest paths, and a lower one may exist. Moves between sites and conformers are taken to be faster than the step. One calculator jumped between all these structures, which is the likely cause of any warning on its trajectory's energy.", "known_errors": ["Against 15 barriers of small molecules on Ru, Rh, Ir and NiAl, derived from measurements (three are those of functionals that match molecular beams, one of them RPBE), the mean absolute error was 0.41 eV (46% of the mean size) in rev-vdW-DF2, 0.50 (55%) in r²SCAN+rVV10, 0.35 (39%) in optB88-vdW and 0.16 (18%) in RPBE. On average rev-vdW-DF2 put the 7 from the gas 0.56 eV (77%) too low, the 5 splittings on the surface 0.29 eV (31%) too low and the 3 recombinations 0.28 eV (22%) too high. In rev-vdW-DF2, 29 differences between them of over 0.2 eV (0.87 on average) were 58% off, and 86% had the right sign. So rev-vdW-DF2 missed our pass mark (0.2 eV and 25%, with differences under 50% off and 85% right in sign). RPBE met it. Trends between faces are barely tested. No measured case had a halogen, a precursor or a large ligand, or was on Mo or a silicide.", "A random 162 steps were searched again on PET-MAD alone, about three times as hard and from another seed. In rev-vdW-DF2 its top was over 0.1 eV lower (about 14% of a typical barrier) in 24, and that much higher in 11. Only 10 of the lower ones were converged saddles that lead to the products, and those were at most 0.5 eV lower.", "As a test of the program alone, VASP made r²SCAN+rVV10 single points on the same structures for 1099 steps of smaller fragments without spin. Its barriers differed from our DFT code's by a mean 0.004 eV (0.6% of their mean size), and by at most 0.03."], "outcome": "The top is a saddle that was converged on DFT's forces, with a negative curvature along its mode. DFT relaxations from its two sides gave the structures before and after it. Those could stop at 0.05 eV/Å, so either may be a shelf and no true minimum. It's the highest point of a path of several stages, not all of which DFT followed.", "top_above_the_reactants_eV": {"rev-vdW-DF2": -0.09, "r²SCAN+rVV10": -0.12, "optB88-vdW": -0.08, "RPBE": 0.21, "range": "0.33 eV, 264% of their mean size (0.04 eV without RPBE)"}, "reaction_energy_eV": {"rev-vdW-DF2": 0.21, "r²SCAN+rVV10": 0.14, "optB88-vdW": 0.23, "RPBE": 0.44, "range": "0.30 eV, 118% of their mean size (0.09 eV without RPBE)", "signs": "agree"}, "rates": {"about": "By transition-state theory, at kT/h over the highest in free energy of the top and the two sides, with no tunnelling, diffusion or count of equivalent paths. Where two fragments meet, a constant is per site, and is to be multiplied by both coverages. The adsorbate's atoms vibrate harmonically on a rigid slab, with imaginary modes and those under 50 cm⁻¹ raised to that, which understates the entropy of what is loosely bound.", "°C": [200, 300, 400], "forward": {"rev-vdW-DF2_zero_point_change_to_the_top_eV": -0.09, "rev-vdW-DF2_prefactor_over_the_top_at_300_°C_per_s": "1.2e+12", "log10_rate_constant_per_s": {"rev-vdW-DF2": [10.3, 10.8, 11.1], "r²SCAN+rVV10": [11.0, 11.4, 11.6], "optB88-vdW": [10.1, 10.6, 11.0], "RPBE": [7.8, 8.7, 9.4], "range": [3.2, 2.7, 2.2], "range_without_RPBE": [0.9, 0.8, 0.6]}}, "backward": "In every method its free energy only falls, so it's at the theory's ceiling of kT/h, about 1e13 per s."}, "in_rev-vdW-DF2": {"apart": {"acac*": "O to 1 Ir (×2); C to 1 Ir (×2)", "CH3CH2OH*": "O to 1 Ir", "CH3CH2O*": "O to 3 Ir", "Hacac*": "O to 1 Ir (×2); C to 1 Ir (×2)"}, "along_the_path": {"before": {"eV_against_the_top_on_the_structures_mesh": -0.01, "parting_O22–H23_Å": 1.06, "forming_O14–H23_Å": 1.43, "bonded": "O to 1 Ir (×3); C to 1 Ir (×2)"}, "top": {"eV_against_the_top_on_the_structures_mesh": 0.0, "parting_O22–H23_Å": 1.17, "forming_O14–H23_Å": 1.23, "bonded": "O to 1 Ir (×3); C to 1 Ir (×2)"}, "after": {"eV_against_the_top_on_the_structures_mesh": -0.02, "parting_O22–H23_Å": 1.4, "forming_O14–H23_Å": 1.06, "bonded": "O to 1 Ir (×3); C to 1 Ir (×2)"}}, "at_the_top": {"bonds_to_the_slab_Å": {"O6–Ir(s)": [2.12], "C7–Ir(s)": [2.14], "C9–Ir(s)": [2.16], "O14–Ir(s)": [2.14], "O22–Ir(s)": [2.08]}, "own_bonds_Å": {"C1–C5": 1.5, "C5–O6": 1.27, "C5–C7": 1.46, "C7–C9": 1.53, "C9–C10": 1.52, "C9–O14": 1.43, "C15–C19": 1.51, "C19–O22": 1.43, "O14–H23": 1.23, "O22–H23": 1.17}, "bader_charge_e": -0.63, "bader_charges_e": {"C1": 0.01, "C5": 0.79, "O6": -1.06, "C7": -0.1, "C9": 0.37, "C10": 0.01, "O14": -0.99, "C15": 0.02, "C19": 0.48, "O22": -1.06}, "work_function_eV": {"clean": 5.75, "with_it": 4.65}, "d_band_centre_of_the_bonded_atoms_when_clean_eV": -2.13, "largest_move_of_a_slab_atom_Å": 0.1, "wavenumbers_cm-1": "409i 52 55 79 113 114 121 128 157 173 213 231 248 268 283 294 331 359 407 442 452 517 550 597 622 650 770 799 874 911 918 967 975 989 1026 1030 1062 1077 1106 1121 1179 1259 1304 1312 1336 1339 1341 1354 1393 1409 1414 1416 1420 1430 1439 1479 1584 2870 2880 2899 2937 2938 2978 2983 2996 3017 3018 3050 3056", "structure_Å": "C1 0.00 0.00 3.74; H2 -0.58 0.14 4.67; H3 0.06 -1.08 3.55; H4 1.01 0.42 3.85; C5 -0.72 0.66 2.60; O6 -0.22 1.73 2.13; C7 -1.98 0.11 2.13; H8 -2.27 -0.79 2.69; C9 -3.16 1.08 2.06; C10 -3.21 2.13 3.17; H11 -2.28 2.71 3.18; H12 -4.04 2.83 3.02; H13 -3.33 1.63 4.15; O14 -4.32 0.23 2.10; C15 -8.11 2.11 3.45; H16 -8.08 1.08 3.83; H17 -8.78 2.13 2.57; H18 -8.56 2.77 4.22; C19 -6.73 2.61 3.08; H20 -6.77 3.63 2.68; H21 -6.06 2.61 3.96; O22 -6.13 1.76 2.09; H23 -5.27 0.99 2.29; Ir(s) -0.43 2.04 0.05; Ir(s) -1.78 -0.39 0.06; Ir(s) -3.17 1.98 0.10; Ir(s) -4.57 -0.38 0.07; Ir(s) -5.96 2.04 0.04"}}, "notes": ["Whatever has over nine atoms other than H is in a wider cell than the rest. Each energy is taken against its own cell's clean slab.", "In rev-vdW-DF2, r²SCAN+rVV10, optB88-vdW, RPBE the top lies below the reactants or the products, so the barrier is only the rise to the higher of those."], "run_times": ["a search for a fragment's poses with the learned potential PET-MAD (164 atoms): 1,816 s on 16 vCPUs (AMD EPYC).", "a search for a step's saddles with the learned potential PET-MAD (173 atoms): 2,028 s on 16 vCPUs (AMD EPYC).", "rev-vdW-DF2 search for a saddle and its ends in our DFT code, with the learned potential PET-MAD choosing the steps, 2 runs (173 atoms): 821 to 4,831 s each on 16 vCPUs (AMD EPYC).", "rev-vdW-DF2 relaxation of a slab in our DFT code (150 atoms): 177 s on 16 vCPUs (AMD EPYC).", "a run of our DFT code that needed more memory, 2 runs (150 to 173 atoms): 260 to 384 s each on 16 vCPUs (AMD EPYC).", "rev-vdW-DF2 single point on a slab in our DFT code, with a search for lower electronic states, 2 runs (150 to 173 atoms): 849 to 962 s each on 32 vCPUs (AMD EPYC).", "r²SCAN+rVV10 single point on a slab in our DFT code, with a search for lower electronic states, 2 runs (150 to 173 atoms): 475 to 754 s each on 16 vCPUs (AMD EPYC).", "optB88-vdW single point on a slab in our DFT code, with a search for lower electronic states, 2 runs (150 to 173 atoms): 189 to 347 s each on 16 vCPUs (AMD EPYC).", "RPBE single point on a slab in our DFT code, with a search for lower electronic states, 2 runs (150 to 173 atoms): 123 to 295 s each on 16 vCPUs (AMD EPYC).", "rev-vdW-DF2 single point on a slab in our DFT code, with a search for lower electronic states (150 atoms): 111 s on 16 vCPUs (AMD EPYC).", "searches for saddles and their ends with a learned potential, and not DFT (173 atoms): 27 s on one shared H100.", "rev-vdW-DF2 force constants of an adsorbate by finite differences in our DFT code, 4 runs (173 atoms): 2,222 to 2,702 s each on 16 vCPUs (AMD EPYC)."]}